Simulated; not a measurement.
{"formula": "ZrSnF6", "space_group": "P2/c", "property": "point defect", "of": {"defect": "Dy on Sn's site"}, "method": {"name": "HSE06 supercell at one k-point, with the atoms held where r²SCAN+rVV10 left them after a search in PBEsol, and corrected for its size, with the 4f electrons of Dy held in the core, as many as Dy³⁺ has", "program": "VASP 6.6.1, with our DFT code for the band gap and the permittivities, and pydefect 0.10.1 for the correction", "known_error": "This sort of defect wasn't checked systematically, but donors' levels deeper than 0.1 eV were 0.3 eV from measured ones on average, and anion vacancies' 0.5 eV; any level at which the 4f shell of Dy gains or loses an electron is missing, and so is any charge that needs one."}, "notes": ["Charges from +1 to −1 were calculated, in a supercell of 96 atoms whose images lie 10.3 Å apart. There, at one mean-value k-point, away from Γ, VASP relaxed eleven defect structures with PBEsol, and then, with r²SCAN+rVV10, the best at each charge that the defect held. A relaxation stops, often at its first step in the second functional, once it is predicted to gain under 4 meV more in the first or 8 meV in the second, and that gain is counted. One that runs out of steps may have up to 50 meV left. The size correction (after Kumagai and Oba) uses a static permittivity of 10 to 26 by axis.", "The 4f electrons of Dy are held in the core, so any band edge, level or trapping that they would bring is left out.", "This Dy has its usual valence at a charge of +1, so at −1 the last electrons may be trapped on the host's atoms beside it. Only the nearest neighbours are listed, so longer bonds may be left out.", "The remaining notes are on the crystal's structure and ground state.", "The gap of a halide in r²SCAN+rVV10 is typically 25 to 35% too narrow, by our tests."], "caution": "Some of these results are doubtful; see the notes after them.", "values": {"host_band_gap_eV": 5.03, "stable_charges": [1, -1], "transition_levels": [{"charges": "+1/-1", "above_valence_band_eV": 3.89, "below_conduction_band_eV": 1.14}]}, "structure": {"cell": {"a": 6.614, "b": 5.128, "c": 7.319, "beta": 120.01}, "sites": [["Zr", "2e", 0, 0.02, 0.25], ["Sn", "2f", 0.5, 0.5294, 0.25], ["F", "4g", 0.1074, 0.1955, 0.0262], ["F", "4g", 0.2351, 0.3075, 0.4157], ["F", "4g", 0.3083, 0.1689, 0.8099]], "relaxed_in": "r²SCAN+rVV10", "starting_structure": "a measured one from the Crystallography Open Database"}, "ground_state": {"method": "r²SCAN+rVV10", "program": "our DFT code", "energy_above_hull_meV_per_atom": 0, "magnetic_order": "none"}, "notes_on_the_results": {"notes": ["VASP then ran HSE06 on four of the defect's structures and on the perfect cell, with the atoms held. Those are the states that were stable in r²SCAN or might become so, and the hybrid hasn't tested any other charge. The valence-band top is the perfect cell's highest level, moved by r²SCAN's step from its k-point to the true top, and the gap of 5.0 eV is HSE06's by our DFT code. These values leave out spin–orbit coupling, which narrows the ground state's gap by 0.04 eV.", "As the Fermi level rises through the gap, the defect's charge goes from +1 to −1. (+1/−1) lies 3.89 eV above the valence-band top and 1.14 eV below the conduction-band bottom. It takes more than one electron at once (negative U), and there the charge 0 lies 0.24 eV higher.", "Counting from the valence-band top, the study from r²SCAN+rVV10's energies, in the same gap, has (+1/0) at 3.58 eV; (0/−1) unsettled at 4.10 eV. That study's energy at a charge of 0 isn't plain r²SCAN's, whose self-interaction tends to spread a carrier. The trapped electron's energy is taken from its orbital, as calculated in the same structure without that carrier.", "At a charge of +1, it has 8 F at 2.20 to 2.45 Å, where Sn had 4 F at 2.18 to 2.34 Å. At a charge of −1, it has 8 F at 2.23 to 2.37 Å, where Sn had 4 F at 2.18 to 2.34 Å, and 2 Sn atoms have moved 0.7 Å off their sites.", "With self-interaction taken out, the study in r²SCAN traps an electron 1.44 eV from the conduction-band bottom, at a charge of 0. Methods can differ by half an eV or more on such a carrier, even on one structure.", "HSE06 often makes so wide a gap too narrow, by a few tenths of an eV or, in the widest, by over 2 eV, so levels may lie further from one edge or both than is given, and one just inside the true gap may be missed.", "The remaining notes are on the crystal's structure and ground state.", "Only estimates put some other structures of this formula higher, so one may still be lower. They rest partly on a stored DFT result in our DFT code's r²SCAN, shifted by a fit to the scale of our DFT code's r²SCAN+rVV10, and partly on a structure that a learned potential relaxed, and DFT didn't."]}, "run_times": {"this_property": ["Our DFT code, r²SCAN single point (16 atoms, 48 k-points): 8 s on 4 vCPUs (AMD EPYC).", "Our DFT code, r²SCAN single point (16 atoms, 180 k-points): 6 s on 16 vCPUs (AMD EPYC).", "Our DFT code, r²SCAN single point with band energies (16 atoms, 48 k-points, bands at 103 k-points): 12 s on 16 vCPUs (Intel Xeon).", "Our DFT code, r²SCAN single point with band energies, 2 runs (16 atoms, 48 k-points): 11 s (bands at 18 k-points) and 12 s (bands at 33 k-points) on 4 vCPUs (AMD EPYC).", "Our DFT code, HSE06 single point with band energies (16 atoms, 30 k-points, bands at 2 k-points): 53 s on 16 vCPUs (AMD EPYC).", "Our DFT code, r²SCAN single point with band energies (16 atoms, 96 k-points, bands at 4 k-points): 9 s on 4 vCPUs (AMD EPYC).", "Our DFT code, r²SCAN DFPT Γ-point phonons, permittivity and Born charges with their ground state (16 atoms, 48 k-points, further k-points of its own for the field's response): 30 s on 16 vCPUs (AMD EPYC).", "pydefect, finite-size charge corrections, 20 runs: 2 to 3 s each on 4 vCPUs (Intel Xeon), summing to 41 s.", "Its runs, timed or not, include those on the perfect crystal, and the semilocal search for the defect's structures."]}}